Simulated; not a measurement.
{"formula": "Mg5Zn12Ga2", "space_group": "C2/m", "property": "Bader charges", "method": {"name": "r²SCAN, with Bader's analysis of the density", "program": "our DFT code", "known_error": "In our tests on over 100 crystals, our DFT code's and VASP's mean charges of an element differed by 0.01 e in the median, and by about 0.3 e at most, in perchlorates, where our DFT code's match a calculation with all the electrons."}, "notes": ["Sites are numbered by element in the order of the structure's list, and are given only where an element's atoms differ by 0.05 e or more.", "A Bader charge is not an oxidation state: in a salt it's usually smaller, and in an alloy it also counts how the atoms share the space.", "Our own script averages the atoms' charges, and gives any maximum of the density on a bond between two like atoms of a non-metal or metalloid to those atoms.", "Electrons between the atoms, as in an electride, count as an atom's unless the density has a maximum there."], "values": {"mean_charges_e": {"Mg": 1.52, "Zn": -0.62, "Ga": -0.08}, "charges_of_unlike_sites_e": {"Mg1": 1.53, "Mg2": 1.54, "Mg3": 1.48, "Zn1": -0.52, "Zn2": -0.09, "Zn3": -0.69, "Zn4": -0.86}, "mean_basin_volumes_Å3": {"Mg": 7.2, "Zn": 20.6, "Ga": 18.3}}, "structure": {"cell": {"a": 15.326, "b": 6.588, "c": 6.328, "beta": 92.18}, "sites": [["Mg", "2a", 0, 0, 0], ["Mg", "4i", 0.2456, 0, 0.9342], ["Mg", "4i", 0.2948, 0, 0.4557], ["Zn", "4i", 0.1197, 0, 0.6003], ["Zn", "4i", 0.4534, 0, 0.8181], ["Zn", "8j", 0.112, 0.3049, 0.8544], ["Zn", "8j", 0.1425, 0.1912, 0.2488], ["Ga", "4h", 0, 0.2738, 0.5]], "relaxed_in": "r²SCAN", "starting_structure": "a calculated one from the Alexandria database"}, "ground_state": {"method": "r²SCAN", "program": "our DFT code", "energy_above_hull_meV_per_atom": 109, "magnetic_order": "none"}, "run_times": {"this_property": ["Our DFT code, r²SCAN single point with Bader charges (19 atoms, 288 k-points): 52 s on 16 vCPUs (Intel Xeon)."]}}